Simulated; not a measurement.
{"formula": "Ca10Al6Ge9", "space_group": "R-3m", "property": "elastic stiffness", "method": {"name": "r²SCAN, from the stresses under strains of about 1% with the atoms relaxed, at 0 K", "program": "dft", "known_error": "In our tests of r²SCAN on semiconductors and insulators without moments, the bulk modulus was typically 6% from the measured one (167 crystals), and the shear modulus 4%, mostly too high (57). The strained cells have tetrahedra with Blöchl's correction."}, "notes": ["The constants are the independent ones, in Voigt's notation, with x along a and y in the plane of a and b.", "The first three moduli are a polycrystal's, as Hill's means of Reuss's and Voigt's bounds, and they give the sound speeds and the Debye temperature. The hydrostatic bulk modulus is a single crystal's, in the limit of zero pressure. The minimum conductivity is Cahill's estimate of what vibrations alone would carry in the same solid fully disordered, at high temperature, and isn't the crystal's.", "An elastically stable crystal can still have unstable vibrations."], "caution": "The crystal's structure or ground state is in some doubt; see the notes after the results.", "structure": {"cell": {"a": 13.879, "c": 21.024}, "sites": [["Ca", "3a", 0, 0, 0], ["Ca", "3b", 0, 0, 0.5], ["Ca", "18f", 0.2917, 0, 0], ["Ca", "18g", 0.2916, 0, 0.5], ["Ca", "18h", 0.098, 0.902, 0.2464], ["Al", "18h", 0.0705, 0.9295, 0.6445], ["Al", "18h", 0.096, 0.904, 0.8733], ["Ge", "18h", 0.1065, 0.8935, 0.0978], ["Ge", "18h", 0.1082, 0.8918, 0.4038], ["Ge", "18h", 0.1344, 0.8656, 0.7558]], "relaxed_in": "r²SCAN", "starting_structure": "a calculated one from the Materials Project"}, "values": {"bulk_modulus_GPa": 52.6, "shear_modulus_GPa": 39.9, "young_modulus_GPa": 95.5, "poisson_ratio": 0.2, "elastically_stable": true, "elastic_constants_GPa": {"C11": 110, "C12": 31.1, "C13": 22.1, "C33": 105, "C44": 38.8, "C14": -2.0}, "density_g_per_cm3": 3.46, "hydrostatic_bulk_modulus_GPa": 52.6, "bulk_modulus_bounds_GPa": [52.6, 52.7], "shear_modulus_bounds_GPa": [39.8, 39.9], "universal_anisotropy_index": 0.02, "bulk_over_shear_modulus": 1.32, "young_moduli_along_x_y_z_GPa": [98.0, 98.0, 98.0], "linear_compressibilities_along_x_y_z_per_TPa": [6.01, 6.01, 7.0], "longitudinal_sound_speed_km_per_s": 5.53, "transverse_sound_speed_km_per_s": 3.4, "mean_sound_speed_km_per_s": 3.75, "debye_temperature_K": 390, "minimum_lattice_thermal_conductivity_W_per_m_K": 0.84}, "ground_state": {"method": "r²SCAN", "program": "dft", "energy_above_hull_meV_per_atom": 0, "magnetic_order": "none"}, "notes_on_the_results": {"notes": ["The remaining notes are on the crystal's structure and ground state.", "In r²SCAN, a gap as narrow as this crystal's is often half the real one, or less."]}, "run_times": {"this_property": ["r²SCAN relaxation in a fixed cell for the elastic constants, 5 runs (50 atoms, 6×6×6 k-mesh): from 39 s (3 steps) to 2.9 min (5 steps) on 16 vCPUs, summing to 11 min.", "r²SCAN single point for the elastic constants (50 atoms, 6×6×6 k-mesh): 44 s on 16 vCPUs (Intel Xeon).", "Together these used 3.0 vCPU-hours."]}}